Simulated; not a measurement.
{"title": "Co-reactant's ligand exchange, on α-cristobalite SiO₂(101) with 4.9 single silanols per nm²: first Sb(NMe₂)₃ binds at O–H and loses NMe₂ as HNMe₂; and in this step H₂O replaces the grafted group's NMe₂ with OH, releasing HNMe₂", "sort": "co-reactant's ligand exchange", "process": "Steps of this sort occur in a co-reactant's half-cycle of atomic layer deposition. These molecules and this surface are one of many combinations that were calculated for comparison, and need not be a working process.", "equation": "O–Sb(NMe₂)₂* + H₂O → O–Sb(NMe₂)(OH)* + HNMe₂", "notation": "A star marks what is bound to the surface. The atoms before a grafted atom count the surface's hydrogens that its ligands have taken, and it may be bonded to more. NMe₂ is dimethylamido.", "surface": "α-cristobalite SiO₂(101) with 4.9 single silanols per nm², carrying the product of O–H* + Sb(NMe₂)₃ → O–Sb(NMe₂)₂* + HNMe₂. Its Sb atom is bonded to one O of the face's own", "molecules": ["Sb(NMe₂)₃, tris(dimethylamido)antimony", "H₂O, water", "HNMe₂, dimethylamine"], "series": [{"series": "on α-cristobalite SiO₂(101) with 4.9 single silanols per nm²: first M(NMe₂)₃ binds at O–H and loses NMe₂ as HNMe₂; and in this step H₂O replaces the grafted group's NMe₂ with OH, releasing HNMe₂", "what_changes": "the central atom M", "here": "Sb"}, {"series": "on α-cristobalite SiO₂(101) with 4.9 single silanols per nm²: first SbL₃ binds at O–H and loses L as HL; and in this step H₂O replaces the grafted group's L with OH, releasing HL", "what_changes": "the ligand L", "here": "NMe₂"}, {"series": "on α-cristobalite SiO₂(101) with 4.9 single silanols per nm²: first Sb(NMe₂)₃ binds at O–H and loses NMe₂ as HNMe₂; and in this step HY replaces the grafted group's NMe₂ with Y, releasing HNMe₂", "what_changes": "the molecule HY", "here": "H₂O"}, {"series": "on α-cristobalite SiO₂(101) with 4.9 single silanols per nm²: first Sb(NMe₂)₃ binds at O–H and loses NMe₂ as HNMe₂; and in this step H₂O replaces the grafted group's NMe₂ with OH, releasing HNMe₂, with or without a helper, whose own adsorption counts in energies from the gas", "what_changes": "the helping molecule", "here": "none"}], "method": {"slab": "The slab was cut from the bulk crystal, with two sheets of tetrahedra. Its lowest layers are held at the bulk's places, and their cut bonds are capped with H. Its top was annealed with the learned potential PET-MAD-S 1.6, and r²SCAN+rVV10 then chose among several forms. The cell has r²SCAN+rVV10's own lattice constants. For this record DFT relaxed all but the 40 held atoms of the slab's 130 (Si₃₂SbC₄H₂₇N₂O₆₄), in a periodic cell of 12.86 by 12.86 Å at 99° (1.63 nm²) that is 27.5 Å high.", "dft": "Plane-wave PAW DFT in our DFT code, with a cutoff of 540 eV (around which the plane waves fade out), the Γ point alone, Gaussian smearing of 0.01 eV and a dipole correction. Each gas is one molecule in a box, at the same cutoff. Structures were converged on r²SCAN+rVV10's own forces, to 0.03 eV/Å unless a doubt says otherwise, by our optimiser, in which a learned potential only chooses the next point. Each energy is then a single point with a search for lower electronic states, magnetic ones included. The values in HSE06-D3(BJ), rev-vdW-DF2, RPBE and ωB97M-V are such single points on r²SCAN+rVV10's structures, and not those methods' own minima or saddles. RPBE has no dispersion term, so can put a state that dispersion binds, as it does a large adsorbed molecule, far too high.", "search": "Paths were searched with the potential PET-MAD (PET-MAD-S 1.6, learned from r²SCAN without spin), with D3(BJ) added. From 5 choices of reacting atoms it relaxed 223 poses with the bonds half made, tried to climb from 32 of them to saddles, and drove the bonds from 20 other starts, and found 34 paths, repeats included. The choices were of these sorts: at the grafted Sb, with the molecule's hydrogen going straight to the NMe₂; at the grafted Sb, with the molecule's proton passed on by an OH bonded to one Si. A second learned potential made 157 further searches for saddles and relaxed 200 poses of the adsorbed gas. 5 of the lowest paths were then tried in DFT. The record gives one that runs downhill from the gas if there is one, and otherwise the lowest, preferring those without side reactions. Each saddle has a negative curvature in DFT, and was followed down on both sides. A lower path, or another reaction altogether, may exist. Any barrier between the gas and the path's start wasn't searched for in DFT.", "zero_point_terms": "They are harmonic, from the vibrations of 20 atoms at and around the reacting bonds, with all the others held. Each is for r²SCAN+rVV10's own states, and needn't suit a method whose value is between others.", "warnings": "The optimiser's points go through the program's interface for dynamics, which can warn of a trajectory's energy whenever the search jumps to an unrelated structure. A real change of electronic state at a given structure shows against its single point, and is then listed as a doubt."}, "known_errors": ["This sort of step missed our check against measurements. Against 4 measured apparent activation energies, of silanes with silica's OH and of water with Al–CH₃, with zero-point terms added, r²SCAN+rVV10 was off by 0.27 eV on average (31% of their mean size), and too low in 2. On the same structures the error was 0.26 eV (30%) in HSE06-D3(BJ), 0.28 eV (33%) in rev-vdW-DF2, 0.48 eV (56%) in RPBE. Of 5 differences over 0.3 eV between those cases, r²SCAN+rVV10 had the right sign in 3, and was off by 0.45 eV (55%) on average. One reference was measured in supercritical CO₂, and one is our slope through two measured rates. No barrier of a metal precursor, or on a nitride, was checked. As a rough test of energies, one molecule's ligand exchanges in r²SCAN+rVV10 released this share of a whole cycle's measured heat, which includes the film's condensation: 72% for Al₂O₃.", "In 97 random steps of this kind, searched with one potential, a second search with twice the tries found a path more than 0.1 eV lower, or one with no barrier, in 16, where barriers averaged 0.9 eV. Three slower ones hadn't ended, and neither search can find a mechanism that wasn't among its routes.", "On our structures, mostly of non-metals, VASP's single points repeated 133 of r²SCAN+rVV10's barriers to 0.008 eV on average (1% of their mean size), and 159 reaction energies to 0.012 eV (1%). A finer k-mesh moved such values by under 0.01 eV on average (under 1%), and by 0.17 eV at most.", "Energies are electronic ones, extrapolated to no smearing, with no zero-point, thermal or entropy terms and no spin–orbit coupling. They hold for this slab and coverage, and the slab's size wasn't varied for this case."], "doubts": ["Some of these results are doubtful; see the notes after them."], "reacting_bonds": {"site_and_mechanism": "at the grafted Sb, with the molecule's proton passed on by an OH bonded to one Si", "bonds_to_form": ["Sb112–O131", "H132–O104", "H108–N114"], "bonds_to_break": ["O131–H132", "O104–H108"], "bonds_free_to_break_or_stay": ["Sb112–N114"]}, "outcome": "One saddle was found on the path. The path's largest rise is from the path's end to the products apart.", "values": [{"quantity": "barrier, for a later part of the step", "definition": "The energy of the saddle less that of the adsorbed complex. The path itself starts 0.32 eV above the latter, and no barrier between those two was calculated.", "eV": {"r²SCAN+rVV10": 0.33, "HSE06-D3(BJ)": 0.48, "rev-vdW-DF2": 0.33, "RPBE": 0.68, "ωB97M-V": 0.52}, "agreement": "The slab's 4 methods with dispersion span 0.19 eV, or 58% of r²SCAN+rVV10's value.", "zero_point_term_to_add_eV": {"r²SCAN+rVV10": -0.07}}, {"quantity": "saddle's energy from the gas, for a later part of the step", "definition": "The energy of the saddle less that of the reactants apart. It's negative where the saddle lies below the gas's level.", "eV": {"r²SCAN+rVV10": -0.38, "HSE06-D3(BJ)": -0.19, "rev-vdW-DF2": -0.29, "RPBE": 0.41, "ωB97M-V": -0.12}, "agreement": "The slab's 4 methods with dispersion agree on the sign, and span 0.26 eV, or 68% of r²SCAN+rVV10's value. RPBE, without dispersion, has the opposite sign to r²SCAN+rVV10.", "zero_point_term_to_add_eV": {"r²SCAN+rVV10": 0.07}}, {"quantity": "reverse barrier, for a part of the step, with further reactions", "definition": "The energy of the saddle less that of the path's end. It isn't that of the equation as written, since other bonds have changed too (in the path's end, H109–N123 formed).", "eV": {"r²SCAN+rVV10": 0.37, "HSE06-D3(BJ)": 0.37, "rev-vdW-DF2": 0.38, "RPBE": 0.45, "ωB97M-V": 0.48}, "agreement": "The slab's 4 methods with dispersion span 0.11 eV, or 30% of r²SCAN+rVV10's value.", "zero_point_term_to_add_eV": {"r²SCAN+rVV10": -0.16}}, {"quantity": "largest rise, with further reactions", "definition": "Each method's own largest rise from one state to a later one, between the reactants and the products, among the states that it calculated. In r²SCAN+rVV10 it's from the path's end to the products apart. It isn't that of the equation as written, since other bonds have changed too (in the path's end, H109–N123 formed).", "eV": {"r²SCAN+rVV10": 0.45, "HSE06-D3(BJ)": 0.48, "rev-vdW-DF2": 0.42, "RPBE": 0.68, "ωB97M-V": 0.52}, "agreement": "The slab's 4 methods with dispersion span 0.10 eV, or 22% of r²SCAN+rVV10's value.", "zero_point_term_to_add_eV": {"r²SCAN+rVV10": -0.14}}, {"quantity": "adsorption energy", "definition": "The energy of the adsorbed complex less that of the reactants apart. It's negative where the gas binds, before it reacts. Only places near the reacting sites were searched.", "eV": {"r²SCAN+rVV10": -0.71, "HSE06-D3(BJ)": -0.67, "rev-vdW-DF2": -0.63, "RPBE": -0.27, "ωB97M-V": -0.64}, "agreement": "The slab's 4 methods with dispersion agree on the sign, and span 0.08 eV, or 11% of r²SCAN+rVV10's value. RPBE, without dispersion, has the same sign as r²SCAN+rVV10.", "zero_point_term_to_add_eV": {"r²SCAN+rVV10": 0.13}}, {"quantity": "reaction energy", "definition": "The energy of the products apart less that of the reactants apart. It's negative where the step releases energy. The surface after was relaxed from this path's end, and may not be in its lowest form.", "eV": {"r²SCAN+rVV10": -0.3, "HSE06-D3(BJ)": -0.26, "rev-vdW-DF2": -0.26, "RPBE": -0.67, "ωB97M-V": -0.25}, "agreement": "The slab's 4 methods with dispersion agree on the sign, and span 0.05 eV, or 17% of r²SCAN+rVV10's value. RPBE, without dispersion, has the same sign as r²SCAN+rVV10.", "zero_point_term_to_add_eV": {"r²SCAN+rVV10": 0.08}}, {"quantity": "reaction energy before anything leaves, with further reactions", "definition": "The energy of the path's end less that of the reactants apart. It isn't that of the equation as written, since other bonds have changed too (in the path's end, H109–N123 formed).", "eV": {"r²SCAN+rVV10": -0.75, "HSE06-D3(BJ)": -0.56, "rev-vdW-DF2": -0.68, "RPBE": -0.04, "ωB97M-V": -0.59}, "agreement": "The slab's 4 methods with dispersion agree on the sign, and span 0.19 eV, or 25% of r²SCAN+rVV10's value. RPBE, without dispersion, has the same sign as r²SCAN+rVV10.", "zero_point_term_to_add_eV": {"r²SCAN+rVV10": 0.22}}, {"quantity": "desorption energy of what leaves, with further reactions", "definition": "The energy of the products apart less that of the path's end. It includes the surface's relaxation afterwards, and no barrier to it was searched for. It isn't that of the equation as written, since other bonds have changed too (in the path's end, H109–N123 formed).", "eV": {"r²SCAN+rVV10": 0.45, "HSE06-D3(BJ)": 0.3, "rev-vdW-DF2": 0.42, "RPBE": -0.63, "ωB97M-V": 0.34}, "agreement": "The slab's 4 methods with dispersion agree on the sign, and span 0.15 eV, or 33% of r²SCAN+rVV10's value. RPBE, without dispersion, has the opposite sign to r²SCAN+rVV10.", "zero_point_term_to_add_eV": {"r²SCAN+rVV10": -0.14}}], "notes": ["A separate search over sites and conformers found no product of this equation alone that lies more than 0.05 eV below this path's.", "No rate is given, since the barrier or the vibrations that were calculated don't support one."], "states": {"about": "All of these are r²SCAN+rVV10's, unless a key names another method. An atom's number is its place in the cell, and a bonded neighbour is any atom within about 1.3 times the sum of the covalent radii, which at a saddle can be a mere contact. Energies count from the surface before the step, with any arriving gas far away. An imaginary wavenumber is from DFT's curvature along a direction that the optimiser's model gave, so its size is a lower limit. Stiff vibrations are the harmonic ones above 1300 cm⁻¹, of the atoms around the reacting bonds alone. A slab's gap and edges are those of the whole thin slab at its k-points, surface states and underside included, so they aren't the material's own. Where a molecule has no bound empty level, its LUMO is a state of its box. The dipole is the whole cell's, and is positive where its positive end is on top.", "in_order": [{"state": "the surface before the step", "is": "a minimum", "lengths_Å": {"H108–N114": 4.44, "O104–H108": 0.97, "Sb112–N114": 2.1}, "bonded_neighbours_Å": {"O104": "H108 0.97, Si81 1.63", "H108": "O104 0.97", "Sb112": "O98 1.97, N123 1.99, N114 2.10", "N114": "C113 1.47, C115 1.47, Sb112 2.10"}, "bader_charges_e": {"O104": -1.46, "H108": 0.62, "Sb112": 1.75, "N114": -1.2}, "gap_eV": {"r²SCAN+rVV10": 3.85, "HSE06-D3(BJ)": 4.71}, "band_edges_from_the_vacuum_eV": {"r²SCAN+rVV10": {"highest_filled": -5.26, "lowest_empty": -1.42}, "HSE06-D3(BJ)": {"highest_filled": -5.89, "lowest_empty": -1.18}}, "dipole_e_Å": 0.53}, {"state": "the arriving gas", "is": "a molecule of H₂O", "lengths_Å": {"O131–H132": 0.96}, "stiff_vibrations_per_cm": [1642, 3811, 3913], "bonded_neighbours_Å": {"O131": "H132 0.96, H133 0.96", "H132": "O131 0.96"}, "bader_charges_e": {"O131": -1.13, "H132": 0.57}, "homo_lumo_gap_eV": {"r²SCAN+rVV10": 7.22, "HSE06-D3(BJ)": 7.97}}, {"state": "the adsorbed complex", "is": "a minimum off the path, the lowest that was found with the gas whole, which may lie at another site", "energy_eV": -0.71, "lengths_Å": {"O131–H132": 1.01, "H132–N114": 1.74, "O131–H109": 1.69}, "bonded_neighbours_Å": {"H109": "O105 0.98", "N114": "C113 1.46, C115 1.47, Sb112 2.08", "O131": "H133 0.97, H132 1.01", "H132": "O131 1.01"}, "bader_charges_e": {"H109": 0.65, "N114": -1.21, "O131": -1.24, "H132": 0.61, "sum over the atoms from the gas": -0.02}, "gap_eV": {"r²SCAN+rVV10": 3.95, "HSE06-D3(BJ)": 4.83}, "dipole_e_Å": 0.47}, {"state": "the path's start", "is": "a minimum", "energy_eV": -0.4, "lengths_Å": {"Sb112–O131": 2.38, "H132–O104": 1.49, "H108–N114": 1.13, "O131–H132": 1.03, "O104–H108": 1.38, "Sb112–N114": 2.19}}, {"state": "the saddle", "is": "a saddle", "energy_eV": -0.38, "lengths_Å": {"Sb112–O131": 2.24, "H132–O104": 1.27, "H108–N114": 1.07, "O131–H132": 1.13, "O104–H108": 1.53, "Sb112–N114": 2.23}, "angles_deg": {"H132–O131–Sb112": 112, "N114–Sb112–O131": 73, "O131–H132–O104": 163, "H108–O104–H132": 74, "O104–H108–N114": 174, "Sb112–N114–H108": 102}, "imaginary_wavenumber_per_cm": 146, "bonded_neighbours_Å": {"O104": "Si81 1.58", "H108": "N114 1.07", "Sb112": "O98 1.95, O131 2.24, N123 2.16, N114 2.23", "N114": "H108 1.07, C113 1.48, C115 1.48, Sb112 2.23", "O131": "H133 0.97, H132 1.13, Sb112 2.24", "H132": "O131 1.13"}, "bader_charges_e": {"O104": -1.54, "H108": 0.52, "Sb112": 1.84, "N114": -1.18, "O131": -1.27, "H132": 0.65}, "gap_eV": {"r²SCAN+rVV10": 3.92, "HSE06-D3(BJ)": 4.78}, "dipole_e_Å": 0.93}, {"state": "the path's end", "is": "a minimum", "energy_eV": -0.75, "lengths_Å": {"Sb112–O131": 2.03, "H132–O104": 0.99, "H108–N114": 1.03, "O131–H132": 1.69, "O104–H108": 1.78, "Sb112–N114": 2.24}, "bonded_neighbours_Å": {"O104": "H132 0.99, Si81 1.62", "H108": "N114 1.03", "Sb112": "O98 1.94, O131 2.03, N114 2.24, N123 2.40", "N114": "H108 1.03, C113 1.48, C115 1.48, Sb112 2.24", "O131": "H133 0.97, Sb112 2.03", "H132": "O104 0.99"}, "bader_charges_e": {"O104": -1.49, "H108": 0.48, "Sb112": 1.86, "N114": -1.16, "O131": -1.27, "H132": 0.65}, "gap_eV": {"r²SCAN+rVV10": 3.84, "HSE06-D3(BJ)": 4.9}, "dipole_e_Å": 1.26, "other_bonds_since_the_reactants": "H109–N123 formed, and O105–H109 parted"}, {"state": "the surface after the step", "is": "a minimum", "lengths_Å": {"Sb112–O131": 1.98, "H132–O104": 0.98, "O131–H132": 1.72}, "stiff_vibrations_per_cm": [3288, 3442, 3724], "bonded_neighbours_Å": {"O104": "H132 0.98, Si81 1.60", "Sb112": "O98 1.95, O131 1.98, N123 2.04", "O131": "H133 0.97, Sb112 1.98", "H132": "O104 0.98"}, "bader_charges_e": {"O104": -1.5, "Sb112": 1.83, "O131": -1.23, "H132": 0.65}, "gap_eV": {"r²SCAN+rVV10": 4.3, "HSE06-D3(BJ)": 5.14}, "band_edges_from_the_vacuum_eV": {"r²SCAN+rVV10": {"highest_filled": -6.05, "lowest_empty": -1.75}, "HSE06-D3(BJ)": {"highest_filled": -6.68, "lowest_empty": -1.54}}, "dipole_e_Å": 0.52}, {"state": "the leaving gas", "is": "a molecule of C₂H₇N", "lengths_Å": {"H108–N114": 1.01}, "bonded_neighbours_Å": {"H108": "N114 1.01", "N114": "H108 1.01, C115 1.45, C113 1.45"}, "bader_charges_e": {"H108": 0.34, "N114": -1.03}, "homo_lumo_gap_eV": {"r²SCAN+rVV10": 5.16, "HSE06-D3(BJ)": 5.61}}]}, "structures": {"about": "Positions in Å of the reacting groups and the atoms that hold them, with the vacuum along +z. The slab is periodic in its plane, so two bonded atoms may be printed a cell apart. The minima and saddles are r²SCAN+rVV10's.", "the path's start": "Si81 5.12 12.28 12.82; O98 1.45 11.33 13.89; O104 5.00 11.58 14.23; H108 4.16 12.07 15.21; Sb112 1.70 11.17 15.81; C113 4.13 12.23 17.30; N114 3.46 12.46 16.00; C115 3.40 13.89 15.66; H116 3.58 12.70 18.12; H117 4.21 11.16 17.48; H118 5.14 12.65 17.26; H119 3.04 13.99 14.64; H120 4.42 14.29 15.70; H121 2.76 14.46 16.33; N123 0.49 12.91 15.96; O131 3.60 9.83 15.29; H132 4.25 10.39 14.72; H133 3.63 8.95 14.90", "the saddle": "Si81 5.13 12.27 12.80; O98 1.43 11.33 13.88; O104 5.05 11.58 14.23; H108 4.18 12.16 15.35; Sb112 1.75 11.15 15.79; C113 4.08 12.32 17.40; N114 3.48 12.53 16.07; C115 3.40 13.96 15.70; H116 3.44 12.75 18.18; H117 4.21 11.26 17.57; H118 5.06 12.81 17.44; H119 3.10 14.03 14.66; H120 4.40 14.40 15.80; H121 2.70 14.51 16.32; N123 0.51 12.91 15.93; O131 3.59 10.00 15.22; H132 4.32 10.62 14.63; H133 3.56 9.12 14.82", "the path's end": "Si81 5.11 12.33 12.75; O98 1.40 11.30 13.87; O104 5.07 11.67 14.23; H108 4.02 12.04 15.61; Sb112 1.68 10.88 15.74; C113 3.66 12.34 17.60; N114 3.25 12.42 16.19; C115 3.10 13.81 15.71; H116 2.86 12.72 18.24; H117 3.88 11.31 17.86; H118 4.55 12.95 17.76; H119 2.74 13.80 14.69; H120 4.08 14.30 15.75; H121 2.40 14.37 16.32; N123 0.15 12.73 15.91; O131 3.45 9.96 15.31; H132 4.55 10.84 14.39; H133 3.46 9.07 14.94"}, "notes_on_the_results": {"doubts": ["At the path's start O104–H108 parted already. No saddle was located for that, and one may lie higher.", "By the path's end, H109–N123 formed, and O105–H109 parted too. The equation doesn't show that, and the energies include it."]}, "run_times": ["search for the lowest product with the learned potential PET-MAD and D3(BJ), 2 runs (133 to 140 atoms): 741 to 771 s each on 16 vCPUs (AMD EPYC, Intel Xeon).", "first guesses at the step's saddles with the learned potential PET-MAD and D3(BJ), 2 runs (133 to 140 atoms): 736 to 758 s each on 16 vCPUs (AMD EPYC).", "relaxations with a learned potential, and not DFT, 3 runs (123 to 133 atoms): 37 to 64 s each on one shared H100.", "checks of the proposed structures with the learned potential PET-MAD and D3(BJ), 3 runs (133 to 140 atoms): 97 to 244 s each on 8 vCPUs (AMD EPYC).", "r²SCAN+rVV10 relaxation in our DFT code, with the learned potential PET-MAD choosing the steps, 17 runs (112 to 133 atoms): 32 to 226 s each on 16 vCPUs (AMD EPYC, Intel Xeon).", "r²SCAN+rVV10 single point in our DFT code, with a search for lower electronic states, 20 runs (112 to 133 atoms): 43 to 333 s each on 16 vCPUs (AMD EPYC, Intel Xeon).", "r²SCAN+rVV10 relaxation of a molecule in our DFT code, with the learned potential PET-MAD choosing the steps (28 atoms): 65 s on 16 vCPUs (Intel Xeon).", "r²SCAN+rVV10 single point of a molecule in our DFT code, with a search for lower electronic states (28 atoms): 39 s on 16 vCPUs (Intel Xeon).", "search for the step's paths with the learned potential PET-MAD and D3(BJ) (133 atoms): 5,448 s on 16 vCPUs (AMD EPYC).", "searches for saddles and their ends with a learned potential, and not DFT, 3 runs (133 atoms): 26 to 211 s each on one shared H100.", "turning groups about their bonds, with no energies: 4 s on 4 vCPUs (AMD EPYC).", "r²SCAN+rVV10 relaxation of a molecule in our DFT code, with the learned potential PET-MAD choosing the steps, 3 runs (3 to 10 atoms): 12 to 96 s each on 8 vCPUs (AMD EPYC, Intel Xeon).", "r²SCAN+rVV10 single point of a molecule in our DFT code, with a search for lower electronic states, 3 runs (3 to 10 atoms): 15 to 86 s each on 8 vCPUs (AMD EPYC, Intel Xeon).", "r²SCAN+rVV10 search for saddles and their ends in our DFT code, with the learned potential PET-MAD choosing the steps (133 atoms): 1,940 s on 16 vCPUs (Intel Xeon).", "rev-vdW-DF2 single point of a molecule in our DFT code, with a search for lower electronic states, 2 runs (3 to 10 atoms): 11 to 64 s each on 8 vCPUs (AMD EPYC, Intel Xeon).", "RPBE single point of a molecule in our DFT code, with a search for lower electronic states, 2 runs (3 to 10 atoms): 6 to 13 s each on 8 vCPUs (AMD EPYC).", "HSE06-D3(BJ) single point of a molecule in our DFT code, with a search for lower electronic states, 2 runs (3 to 10 atoms): 12 to 80 s each on 8 vCPUs (AMD EPYC, Intel Xeon).", "ωB97M-V single point of a molecule in our DFT code, with a search for lower electronic states, 2 runs (3 to 10 atoms): 34 to 225 s each on 8 vCPUs (AMD EPYC, Intel Xeon).", "rev-vdW-DF2 single point in our DFT code, with a search for lower electronic states (130 atoms): 122 s on 16 vCPUs (Intel Xeon).", "RPBE single point in our DFT code, with a search for lower electronic states (130 atoms): 35 s on 16 vCPUs (AMD EPYC).", "HSE06-D3(BJ) single point in our DFT code, with a search for lower electronic states (130 atoms): 17 s on one H100.", "ωB97M-V single point in our DFT code, with a search for lower electronic states (130 atoms): 41 s on one H100.", "rev-vdW-DF2 single points on 4 structures in our DFT code, with a search for lower electronic states (133 atoms): 400 s on 16 vCPUs (Intel Xeon).", "RPBE single points on 4 structures in our DFT code, with a search for lower electronic states (133 atoms): 149 s on 16 vCPUs (AMD EPYC).", "HSE06-D3(BJ) single points on 4 structures in our DFT code, with a search for lower electronic states (133 atoms): 66 s on one H100.", "ωB97M-V single points on 4 structures in our DFT code, with a search for lower electronic states (133 atoms): 115 s on one H100.", "r²SCAN+rVV10 force constants by finite differences in our DFT code, 5 runs (123 to 133 atoms): 569 to 1,188 s each on 16 vCPUs (AMD EPYC).", "r²SCAN+rVV10 force constants by finite differences in our DFT code, 2 runs (3 to 10 atoms): 35 to 704 s each on 8 vCPUs (AMD EPYC, Intel Xeon)."]}